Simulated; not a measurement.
{"formula": "Pb2MgUO6", "space_group": "P2_1/c", "property": "electric field gradients and quadrupole couplings", "method": {"name": "r²SCAN", "program": "dft", "known_error": "In our tests on 74 crystals, 83 quadrupole couplings of various elements lay typically 10% from the measured ones, and within 25% four times in five, though small ones can be far off."}, "notes": ["The gradients are for atoms at rest. Vzz is the tensor's principal value of largest size. A coupling is the size of eQVzz/h, for the isotope's tabulated quadrupole moment Q (Stone, IAEA, INDC(NDS)-0833, 2021). A site's number counts its element's sites in the structure's order. The gradients are calculated with harder PAW data than usual, which can change the gradients at elements other than U by about a tenth.", "Spin–orbit coupling is left out, which can move the gradients at and beside Pb and U. In our tests it moved some heavy elements' by next to nothing, and Bi's in Bi₂Se₃ by over half.", "The remaining notes are on the crystal's structure and ground state.", "Where empty 5f levels set the gap, that in r²SCAN can be far narrower than a hybrid functional's, and we haven't tested it against measurement.", "With spin–orbit coupling a gap in r²SCAN is usually too narrow, so it needn't be nearer the real one than the gap without."], "caution": "Some of these results are doubtful; see the notes after them.", "structure": {"cell": {"a": 5.784, "b": 5.813, "c": 10.135, "beta": 124.03}, "sites": [["Pb", "4e", 0.2256, 0.0373, 0.7414], ["Mg", "2a", 0, 0, 0], ["U", "2d", 0.5, 0, 0.5], ["O", "4e", 0.1831, 0.0218, 0.2481], ["O", "4e", 0.2226, 0.7, 0.0196], ["O", "4e", 0.3253, 0.2154, 0.028]], "relaxed_in": "r²SCAN", "starting_structure": "a calculated one from the Materials Project"}, "values": {"sites": {"Pb": {"Vzz_1e21_V_per_m2": -11.5, "asymmetry": 0.05}, "Mg": {"Vzz_1e21_V_per_m2": 0.44, "asymmetry": 0.97, "isotope": "25Mg", "quadrupole_coupling_size_MHz": 2.14, "highest_NQR_line_MHz": 0.567}, "U": {"Vzz_1e21_V_per_m2": -21.1, "asymmetry": 0.07, "Vzz_axis": "at 66° to its shortest bond (to O)"}, "O1": {"Vzz_1e21_V_per_m2": 1.6, "asymmetry": 0.4, "isotope": "17O", "quadrupole_coupling_size_MHz": 0.991, "highest_NQR_line_MHz": 0.289}, "O2": {"Vzz_1e21_V_per_m2": 1.31, "asymmetry": 0.88, "isotope": "17O", "quadrupole_coupling_size_MHz": 0.812, "highest_NQR_line_MHz": 0.219}, "O3": {"Vzz_1e21_V_per_m2": -1.05, "asymmetry": 0.39, "isotope": "17O", "quadrupole_coupling_size_MHz": 0.647, "highest_NQR_line_MHz": 0.189}}}, "ground_state": {"method": "r²SCAN", "program": "dft", "energy_above_hull_meV_per_atom": 40, "magnetic_order": "none"}, "notes_on_the_results": {"notes": ["Where the asymmetry is near 1, Vzz's sign and axis say little.", "The remaining notes are on the crystal's structure and ground state.", "Started from a learned potential's guess instead, DFT relaxes the crystal into another form, with space group C2/m and 14.14 Å³ per atom, which is 5 meV per atom lower."]}, "run_times": {"this_property": ["r²SCAN single point with electric field gradients (20 atoms, 150 k-points, 800 eV cutoff): 29 s on 16 vCPUs (AMD EPYC)."]}}